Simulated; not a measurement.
{"formula": "MoFe4Cu", "space_group": "F-43m", "property": "magnetocrystalline anisotropy and orbital moments", "method": {"name": "r²SCAN with spin–orbit coupling, by second variation with a local stand-in for r²SCAN's exchange–correlation kernel in the spins' response", "program": "dft", "known_error": "We haven't tested its orbital moments against measurements."}, "notes": ["Orbital moments are means over a site's atoms, within atomic spheres, in second variation, and positive where parallel to the atom's spin.", "The finest k-mesh has 512 points, with 53 empty bands and a smearing of 0.1 eV.", "The remaining notes are on the crystal's structure and ground state.", "r²SCAN puts the magnetic metals Cr, Fe and Co too low in energy beside many of their compounds, so one that has been made can seem unstable, most of all where that element is among its competing phases.", "r²SCAN can give a metal moments that are too large, or that the real one lacks, and can choose the wrong order."], "structure": {"cell": {"a": 6.648}, "sites": [["Mo", "4a", 0, 0, 0], ["Fe", "16e", 0.6245, 0.6245, 0.6245], ["Cu", "4c", 0.25, 0.25, 0.25]], "relaxed_in": "r²SCAN", "starting_structure": "a calculated one from the Alexandria database"}, "values": {"anisotropy_constant_MJ_per_m3": null, "spin_magnetisation_T": 1.14, "orbital_moments_μB": {"spins along a": {"Mo": -0.018, "Fe": 0.037, "Cu": 0.004}}}, "ground_state": {"method": "r²SCAN", "program": "dft", "energy_above_hull_meV_per_atom": 219, "magnetic_order": "ferrimagnetic"}, "notes_on_the_results": {"notes": ["In the calculated order, spins are parallel out to 2.36 Å, and opposed in all of the Fe–Mo pairs at 2.76 Å. The real crystal's pattern can be another.", "Spin–orbit coupling is added to the collinear state by second variation. In r²SCAN the spin moments within atomic spheres are Mo −1.31, Fe 2.27 μB.", "The crystal and its order are cubic, so to second order in the coupling no direction is favoured. The fourth-order constant that is left isn't calculated. In a metal it is usually some hundredths of a MJ/m³, but can be much more where an atom has a large orbital moment."]}, "run_times": {"this_property": ["r²SCAN single point with force-theorem magnetic anisotropy (6 atoms, 8×8×8 k-mesh, spin-polarised): 77 s on 4 vCPUs (Intel Xeon)."]}}